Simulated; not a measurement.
{"formula": "Ag3F", "space_group": "Pmm2", "property": "Bader charges", "method": {"name": "r²SCAN, with Bader's analysis of the density", "program": "our DFT code", "known_error": "In our tests on over 100 crystals, our DFT code's and VASP's mean charges of an element differed by 0.01 e in the median, and by about 0.3 e at most, in perchlorates, where our DFT code's match a calculation with all the electrons."}, "notes": ["Sites are numbered by element in the order of the structure's list, and are given only where an element's atoms differ by 0.05 e or more.", "A Bader charge is not an oxidation state: in a salt it's usually smaller, and in an alloy it also counts how the atoms share the space.", "Our own script averages the atoms' charges, and gives any maximum of the density on a bond between two like atoms of a non-metal or metalloid to those atoms.", "Electrons between the atoms, as in an electride, count as an atom's unless the density has a maximum there."], "values": {"mean_charges_e": {"Ag": 0.25, "F": -0.74}, "charges_of_unlike_sites_e": {"Ag1": 0.41, "Ag2": 0.05, "Ag3": 0.29}, "mean_basin_volumes_Å3": {"Ag": 17.6, "F": 11.4}}, "structure": {"cell": {"a": 2.838, "b": 2.881, "c": 7.85}, "sites": [["Ag", "1a", 0, 0, 0], ["Ag", "1b", 0, 0.5, 0.3035], ["Ag", "1c", 0.5, 0, 0.5648], ["F", "1d", 0.5, 0.5, 0.8091]], "relaxed_in": "r²SCAN", "starting_structure": "a calculated one from the Alexandria database"}, "ground_state": {"method": "r²SCAN", "program": "our DFT code", "energy_above_hull_meV_per_atom": 87, "magnetic_order": "none"}, "run_times": {"this_property": ["Our DFT code, r²SCAN single point with Bader charges (4 atoms, 3,264 k-points): 64 s on 4 vCPUs (Intel Xeon)."]}}